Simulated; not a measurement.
{"formula": "PdAgAu", "space_group": "C2/m", "property": "optical response and colour of a metal", "method": {"name": "r²SCAN", "program": "dft", "known_error": "In our tests on 21 metals, its reflectance near 633 nm missed the measured one by 4 percentage points in the median, but by 19 to 28 in copper, TiN and AuAl₂, and in an earlier test by 38 in VN."}, "notes": ["The spectrum is that of independent particles, without local fields or spin–orbit coupling. The free electrons' damping isn't calculated, but taken as 0.1 eV. The transitions between bands are smeared by 0.1 eV, and their lifetimes, which would smooth peaks and dips, are left out.", "A reflectance is a flat surface's at normal incidence, and the colour is that of its mirror reflection in daylight. They and ε are means over polarisations. The film is free-standing and has that mean ε, and the sunlight is AM1.5G. The sphere is far smaller than the wavelength, and a value for a range is a mean over photon energy.", "r²SCAN puts the filled d bands of Ag and Au too high, so any transitions from them begin too low, in a true metal by some tenths of an eV.", "The lowest plasmon is taken as the first energy at which ε₁ rises through zero with an ε₂ under 2, or under 5 if that zero is sharp."], "caution": "The crystal's structure or ground state is in some doubt; see the notes after the results.", "values": {"unscreened_plasma_energy_of_free_electrons_eV": 6.23, "least_unscreened_plasma_energy_over_polarisations_eV": 5.5, "polarisation_of_plasmon_and_onset": "in the direction in which the crystal conducts best", "lowest_plasmon_eV": null, "interband_onset_eV": null, "reflectance_percent": {"450 nm": 54, "550 nm": 60, "633 nm": 62, "650 nm": 62}, "permittivity_at_633_nm": {"ε1": -7.4, "ε2": 18}, "interband_ε2": {"0.5 eV": 36, "0.75 eV": 28, "1 eV": 20, "1.25 eV": 21, "1.5 eV": 20, "2 eV": 17, "3 eV": 9.5, "5 eV": 4.6}, "plasmonic_quality_−ε1/ε2_at_633_nm": 0.41, "colour_CIELAB": {"L*": 82, "a*": 0, "b*": 5, "C*": 5}, "sunlight_absorbed_by_an_opaque_piece_percent": 35, "daylight_through_a_10_nm_film_percent": 28, "width_of_hyperbolic_range_eV": 0.0, "absorption_of_a_small_sphere_in_water_um2_per_um3": {"400 to 700 nm": 21, "700 to 1350 nm": 5.6}, "mean_interband_ε2_from_800_to_2500_nm": 24}, "structure": {"cell": {"a": 10.558, "b": 2.852, "c": 6.863, "beta": 106.5}, "sites": [["Pd", "4i", 0.1943, 0, 0.1354], ["Ag", "4i", 0.1413, 0, 0.5308], ["Au", "4i", 0.4727, 0, 0.1935]], "relaxed_in": "r²SCAN", "starting_structure": "a calculated one from the Alexandria database"}, "ground_state": {"method": "r²SCAN", "program": "dft", "energy_above_hull_meV_per_atom": 25, "magnetic_order": "none"}, "notes_on_the_results": {"notes": ["The free electrons' plasma energy is 6.23 eV (6.7 along b, 6.4 nearly perpendicular to the bc plane and 5.5 at 9° from c). The plasmon is given for light polarised in the direction in which the crystal conducts best. That polarisation's ε₁ first rises through zero at 6.62 eV, but with an ε₂ of 3.1 that is too damped to count as a plasmon. With such a loss a zero counts only if its width is under a fifth of its energy, and this one's width is more than that energy. That polarisation has no plasmon up to 24 eV.", "For light polarised in the direction in which the crystal conducts best, the ε₂ of the transitions between bands is already over 1 at 0.3 eV, the lowest energy that is looked at, so no onset is given.", "At 633 nm, depending on the polarisation, the reflectance runs from 60 to 63%, a contrast of 3 points.", "The absorption of a small sphere of it in water has no strong, clear peak between 0.5 and 5 eV, but rises to 96 μm² per μm³ by 5 eV. The sphere's plasmon needs ε₁ near −3.5 and a small ε₂.", "From 6.30 eV to 6.61 eV, ε₁ is negative for one polarisation and positive for another. But to count as hyperbolic it has to be larger in size than ε₂ in both, and no such range is 0.05 eV wide. Within that stretch it comes nearest at 6.38 eV, where ε is −0.14 + 3.3i along b and 0.13 + 3.1i at 11° from a.", "The remaining notes are on the crystal's structure and ground state.", "Another structure of this formula, one built by analogy with a form of LiPdAu, in space group C2, lies 25 meV per atom below the crystal."]}, "run_times": {"this_property": ["r²SCAN single point with independent-particle optics (6 atoms, 675 k-points, 100 bands, k·p interpolation between the k-points): 3.1 min on 4 vCPUs (AMD EPYC)."]}}